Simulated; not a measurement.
{"formula": "ZrC5H5Br3", "space_group": "P-1", "property": "band gap's change with temperature", "method": {"name": "the non-adiabatic theory of Allen, Heine and Cardona, with r²SCAN's electrons and harmonic phonons from displaced atoms in a supercell", "program": "VASP 6.6.1, with our DFT code for the Born charges and the electronic permittivity; UPET 0.3.1 for the learned potentials; phonopy 4.13.0 to test the phonons; and our own scripts for the force constants, the longest polar waves and Fröhlich's estimate", "known_error": "In our tests on tetrahedral group IV, III–V and II–VI semiconductors, 12 slopes near 300 K were typically 12% off measurement, mostly too gentle, and 15 zero-point shifts 40% off (most against the values in Miglio et al., arXiv:2011.12765), mostly too large in size, but other crystals may err far more: in LiH the method missed nearly all of the gap's measured fall from 0 to 300 K."}, "notes": ["Any expansion would have been doubtful here, as the learned potential that gives it has no dispersion, which layers, chains and molecules need.", "The phonons were calculated in one supercell, of 112 atoms and with one wave vector for its electrons, and interpolated to a mesh of 14×12×8, with a correction for longer polar waves.", "A broadening of the levels by 20 meV leaves the polar phonons' part of the slope unsure by about 20%, and usually too steep.", "Each shift, and each change of the cell, is from the static crystal, whose atoms are at rest. A band edge's shift is positive upward in energy. The edges' wave vectors are the ground state's, and a real or warm crystal may order its valleys otherwise. Excitons, spin–orbit coupling and the phonons' anharmonicity are left out.", "The vibrations are calculated without rVV10, in the cell that was relaxed with it.", "Fröhlich's binding, αħω, is what the field of the polar phonons alone would give a carrier at its band edge, and is only for comparison. Its mass is the square of the mean of √m over directions and over the edge's bands, a polar phonon's energy from the edge.", "A band edge's k is in the reciprocal vectors of the cell that is given.", "The remaining notes are on the crystal's structure and ground state.", "The gap in r²SCAN+rVV10 is typically 20 to 30% too narrow, by our tests."], "caution": "Some of these results are doubtful; see the notes after them.", "structure": {"cell": {"a": 6.6, "b": 7.124, "c": 9.042, "alpha": 100.47, "beta": 92.26, "gamma": 102.87}, "sites": [["Zr", "2i", 0.2199, 0.4265, 0.3356], ["C", "2i", 0.0645, 0.8766, 0.7606], ["C", "2i", 0.083, 0.2945, 0.0643], ["C", "2i", 0.0909, 0.7377, 0.8496], ["C", "2i", 0.1262, 0.0724, 0.2092], ["C", "2i", 0.2188, 0.1796, 0.1022], ["H", "2i", 0.1105, 0.3907, 0.9843], ["H", "2i", 0.1719, 0.9346, 0.6843], ["H", "2i", 0.1913, 0.9702, 0.2593], ["H", "2i", 0.2219, 0.6703, 0.8517], ["H", "2i", 0.3673, 0.1755, 0.0572], ["Br", "2i", 0.0425, 0.322, 0.5987], ["Br", "2i", 0.4357, 0.6779, 0.1919], ["Br", "2i", 0.4684, 0.7241, 0.5783]], "relaxed_in": "r²SCAN+rVV10", "starting_structure": "a measured one from the Crystallography Open Database"}, "values": {"slope_at_300_K_meV_per_K": null, "zero_point_shift_meV": null, "shift_at_300_K_meV": null}, "ground_state": {"method": "r²SCAN+rVV10", "program": "our DFT code", "energy_above_hull_meV_per_atom": 88, "band_gap_eV": 2.58, "magnetic_order": "none"}, "notes_on_the_results": {"notes": ["No value is given.", "In r²SCAN a phonon branch is imaginary or nearly so between the wave vectors that were calculated.", "Either the crystal is close to a distortion or the interpolation fails, and harmonic averages can't be trusted.", "The run's numbers follow all the same, and may be far off.", "At a fixed lattice, zero-point motion moves the valence edge (at the zone-boundary point k = (0, 0.5, −0.5)) by +113 meV and the conduction edge (at a point near k = (−0.28, 0.17, 0.33)) by −136, and so the gap by −249.", "At 300 K these are +206, −240 and −447 meV.", "For comparison, the long-range field of polar phonons alone would bind a hole by 64 meV (α = 2.5, with ⟨√m⟩² = 2.3 electron masses), and an electron by 126 meV (α = 5, with ⟨√m⟩² = 8.8 electron masses).", "That is Fröhlich's αħω, with ε∞ = 3.6, ε₀ = 4.9 and a mean polar phonon of 25 meV.", "The phonons' mean energy is 114 meV.", "The atoms' root mean square displacements along one axis at 0 and 300 K are, in pm: H 14.0 and 23.4; C 6.9 and 17.3; Br 5.2 and 16.2; Zr 4.1 and 13.8.", "The crystal distorts, or has imaginary modes at rest or under a slight strain, in the learned potential PET-OMAD, which relaxes the structure in place of DFT.", "The thermal expansion is left out, since in the learned potential PET-MAD, which relaxes the structure in place of DFT, the crystal's phonons, averaged over its pulls and pushes, have an imaginary mode of 2i cm⁻¹.", "It may be unstable, or turn so under a slight strain, but a potential can also invent such a mode.", "Without the expansion there are no totals.", "At a fixed lattice, the gap changes by −0.944 meV/K near 300 K.", "None of these shifts is settled.", "Halving that mesh moves the shifts at 0 and 300 K by 11 and 10 meV, and the slope by 0.00 meV/K.", "Some phonons come out imaginary or next to zero from the interpolation, and the imaginary ones are left out.", "H moves so far that anharmonicity, which is left out, probably matters at 300 K.", "In a first supercell, of 56 atoms, a phonon branch came out imaginary or nearly so between the calculated wave vectors, so the run was repeated in one of 112 atoms, whose result this is.", "In VASP's runs for the vibrations, the gap between the wave vectors of the ground state's edges is 2.59 eV before any shift.", "The modes that slide, turn and bend the chains are therefore rough, and so is the slope, which they feed."]}, "run_times": {"this_property": ["Our DFT code, r²SCAN single point (28 atoms, 48 k-points): 10 s on 16 vCPUs (Intel Xeon).", "Our DFT code, r²SCAN DFPT permittivity and Born charges with their ground state (28 atoms, 48 k-points, further k-points of its own for the field's response): 62 s on 16 vCPUs (Intel Xeon).", "The learned potential PET-OMAD, relaxation, and quasi-harmonic phonons in supercells (28-atom unit cell): 5.9 min on 16 vCPUs (AMD EPYC).", "The learned potential PET-MAD, relaxation, and quasi-harmonic phonons in supercells (28-atom unit cell): 5.8 min on 16 vCPUs (Intel Xeon).", "Our DFT code, r²SCAN+rVV10 single point with band energies, 3 runs (28 atoms, 30 k-points): from 8 s (bands at 1 k-point) to 9 s (bands at 15 k-points) on 16 vCPUs (Intel Xeon), summing to 25 s."]}}